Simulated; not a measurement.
{"material": "amorphous Ti₀.₈Zn₀.₂O₁.₈ on monolayer WS₂", "family": "amorphous insulators on monolayer channels", "design": {"channel": "WS2", "host": "Ti", "guest": "Zn", "share": 0.2, "nitrogen": 0}, "what": "one periodic stack of amorphous Ti₀.₈Zn₀.₂O₁.₈ and monolayer WS₂, with two interfaces", "formula": "Ti36W12Zn9H8O85S24", "method": "A stack is periodic, with one perfect trigonal prismatic sheet of 12 formula units between the two faces of a film of the insulator. The film was melted and quenched alone by the learned potential PET-MAD, with every mass set to 25 u, and four hydrogens on each face, which extra anions balance (two H₂O in an oxide). Restraints kept it within 21 Å, the anions apart, and each hydrogen on an anion near its face. That potential, with D3's dispersion, laid the sheet on the film and set the stack's height. Then r²SCAN+rVV10 relaxed its atoms for up to about eight steps at Γ, and r²SCAN at one other k-point lined up the sheet and the film's middle by the potentials at their atoms. The insulator's edges are medians over 6 cells of the glass alone, which PET-MAD quenched and r²SCAN relaxed. They are from PBE0 with 1/ε∞ of exact exchange, in one snapshot of PET-MAD's zero-point and 300 K vibrations. The sheet is cut from the 2H crystal, as r²SCAN+rVV10 relaxes that. Its edges are the free sheet's in HSE06, each moved as spin–orbit coupling moves r²SCAN's. The code is our DFT code, but for the crystal, the spin–orbit shifts and the glass's ε∞, which are VASP's.", "check_against_measurements": {"summary": "This method failed its check, against 20 barriers for holes by photoemission on MoS₂ and WS₂ of one or more layers. A change of insulator was 1.31 eV off (root mean square), where 0.5 was allowed and predicting no change gives 1.28. The values were 1.0 eV off, and the worst, one each of TiO₂ and ZnO, 2.5 eV. Three changes of channel on silica were 0.95 eV off, against 0.57. Six conduction edges by internal photoemission were from 0.4 eV too low to 1.4 eV too high. These figures are from before hydrogen was tethered to the anions in the melt. The channel's gap, which the barrier for electrons subtracts, is unchecked, as are the density, the permittivity and the bonds.", "properties": {}}, "caveats": ["The barriers rest on the dipoles of the film's faces, which the potential and the assumed amount of hydrogen set, and the standard errors leave that out. The potential feels no long-range field, and nothing keeps a film unpolarised. So a stack's barriers are for the film's middle, between faces whose own can differ by 2 eV. An insulator that is grown on a sheet may meet it quite differently, and its screening of the sheet's gap isn't included.", "A stack has a gap if r²SCAN gives it over 0.3 eV at its one k-point. The others are averaged in, and the mean is unsound if they are the majority.", "By our own rule, a cell is partly crystallised if its cations' strongest Bragg peak is over half a perfect crystal's. Glassy ones have 0.15 to 0.4 of it, and some lie between.", "The hybrid's gaps of these glasses can miss those of real films by about 2 eV either way. Silica's is 9.9 eV against a measured 8.9 (Afanas'ev and Stesmans, 2000).", "The quick quench leaves defects in some films, such as molecules of water, or silicon with under four anions."], "this_stack": {"electron_barrier_ev": 0.614, "hole_barrier_ev": 1.961, "r2scan_gap_at_one_k_point_ev": 2.076}, "mean_of_all_stacks": {"electron_barrier_ev": 0.301, "hole_barrier_ev": 2.275, "percent_with_a_gap": 100.0}, "partly_crystallised": false, "strongest_bragg_peak_of_the_cations": 0.398, "closest_pair_across_without_hydrogen": {"atoms": "S–Zn", "angstrom": 2.69}, "hydrogens_on_no_anion": 0, "oxygens_with_two_or_more_hydrogens": 1, "quench_ps": 15.3, "structure_from_learned_potential": {"lattice_angstrom": [[10.97, 0.0, 0.0], [-5.485, 9.5, 0.0], [0.0, 0.0, 24.452]], "sites_fractional": [["W", 0.1561, 0.6666, 0.0604], ["S", 0.822, 0.3318, 0.9961], ["S", 0.8184, 0.3301, 0.1227], ["W", 0.3211, 0.999, 0.0598], ["S", 0.9893, 0.6683, 0.9975], ["S", 0.9871, 0.6648, 0.1231], ["W", 0.1545, 0.1656, 0.0602], ["S", 0.8219, 0.8322, 0.9964], ["S", 0.8182, 0.8326, 0.1235], ["W", 0.3219, 0.498, 0.0592], ["S", 0.9882, 0.1659, 0.9959], ["S", 0.987, 0.1653, 0.124], ["W", 0.488, 0.8322, 0.0591], ["S", 0.1533, 0.4988, 0.9969], ["S", 0.1565, 0.499, 0.1232], ["W", 0.4872, 0.3315, 0.0587], ["S", 0.1534, 0.9982, 0.9964], ["S", 0.1552, 0.9997, 0.1247], ["W", 0.6538, 0.6643, 0.0594], ["S", 0.3198, 0.331, 0.9954], ["S", 0.3222, 0.3331, 0.1235], ["W", 0.8209, 0.9998, 0.0596], ["S", 0.488, 0.665, 0.9953], ["S", 0.4874, 0.6649, 0.1229], ["W", 0.6527, 0.1647, 0.0584], ["S", 0.3206, 0.8317, 0.9958], ["S", 0.3235, 0.8331, 0.1236], ["W", 0.8199, 0.498, 0.0597], ["S", 0.4861, 0.1644, 0.9946], ["S", 0.4884, 0.1665, 0.1231], ["W", 0.9882, 0.8339, 0.061], ["S", 0.6554, 0.4991, 0.9951], ["S", 0.6533, 0.4978, 0.1231], ["W", 0.9874, 0.3312, 0.0602], ["S", 0.6546, 0.9979, 0.995], ["S", 0.654, 0.0004, 0.1226], ["O", 0.2095, 0.4816, 0.2829], ["O", 0.3363, 0.5923, 0.5656], ["Ti", 0.0121, 0.4008, 0.6261], ["Ti", 0.3744, 0.015, 0.5694], ["Zn", 0.1982, 0.3996, 0.5396], ["Ti", 0.9796, 0.4049, 0.2824], ["Ti", 0.541, 0.8535, 0.8209], ["Ti", 0.0758, 0.9354, 0.3718], ["O", 0.4748, 0.0094, 0.4014], ["O", 0.5167, 0.0372, 0.5185], ["O", 0.061, 0.2803, 0.599], ["Ti", 0.4269, 0.1304, 0.685], ["Ti", 0.4406, 0.2987, 0.8175], ["O", 0.1811, 0.7147, 0.6877], ["Ti", 0.6386, 0.1809, 0.3314], ["O", 0.3817, 0.7842, 0.3152], ["Ti", 0.3584, 0.5091, 0.8271], ["O", 0.3552, 0.7708, 0.4749], ["O", 0.9095, 0.5261, 0.8923], ["Ti", 0.9122, 0.335, 0.4561], ["O", 0.1986, 0.4814, 0.8732], ["O", 0.6142, 0.367, 0.8453], ["O", 0.8247, 0.5584, 0.6461], ["O", 0.427, 0.4361, 0.7685], ["O", 0.81, 0.6702, 0.2277], ["Zn", 0.8684, 0.056, 0.316], ["O", 0.9152, 0.8156, 0.7081], ["Zn", 0.0412, 0.491, 0.8517], ["O", 0.2035, 0.5012, 0.666], ["Ti", 0.5779, 0.9527, 0.6899], ["O", 0.2816, 0.8159, 0.5734], ["Zn", 0.9755, 0.7533, 0.771], ["O", 0.2541, 0.5236, 0.7663], ["O", 0.9817, 0.4607, 0.2169], ["O", 0.153, 0.9017, 0.7893], ["Zn", 0.1545, 0.2045, 0.4362], ["O", 0.4071, 0.9696, 0.7198], ["O", 0.5735, 0.3032, 0.6725], ["Ti", 0.038, 0.6403, 0.3826], ["O", 0.9707, 0.1905, 0.4472], ["O", 0.531, 0.5056, 0.5425], ["O", 0.5059, 0.2324, 0.5618], ["Ti", 0.4745, 0.3618, 0.3925], ["O", 0.3831, 0.1696, 0.7558], ["O", 0.7645, 0.0794, 0.5641], ["O", 0.4568, 0.7807, 0.6477], ["Ti", 0.1611, 0.1653, 0.6203], ["O", 0.7123, 0.7771, 0.4498], ["O", 0.5678, 0.846, 0.7491], ["Zn", 0.8992, 0.9857, 0.7074], ["O", 0.3587, 0.3629, 0.8647], ["O", 0.2866, 0.0797, 0.6319], ["O", 0.7368, 0.9654, 0.6591], ["O", 0.8089, 0.3127, 0.6166], ["Ti", 0.7996, 0.156, 0.7852], ["O", 0.2706, 0.2313, 0.2563], ["O", 0.5217, 0.2665, 0.4544], ["O", 0.5265, 0.0591, 0.627], ["O", 0.2633, 0.2648, 0.5561], ["O", 0.6953, 0.0192, 0.838], ["Ti", 0.3304, 0.4483, 0.7039], ["Ti", 0.882, 0.7406, 0.6391], ["Ti", 0.6748, 0.1757, 0.5719], ["O", 0.2382, 0.0145, 0.5253], ["O", 0.3718, 0.1149, 0.8539], ["O", 0.6768, 0.0241, 0.3203], ["Ti", 0.7901, 0.9367, 0.5862], ["Ti", 0.7617, 0.3966, 0.6828], ["O", 0.1972, 0.6245, 0.3894], ["O", 0.9992, 0.5705, 0.3142], ["O", 0.6962, 0.9953, 0.4564], ["O", 0.343, 0.335, 0.4531], ["Ti", 0.5889, 0.1431, 0.4524], ["Ti", 0.7515, 0.7892, 0.2474], ["O", 0.7364, 0.2259, 0.4001], ["O", 0.161, 0.1426, 0.3603], ["O", 0.4837, 0.7419, 0.4009], ["O", 0.9558, 0.418, 0.6996], ["O", 0.6314, 0.5259, 0.3961], ["O", 0.9282, 0.1201, 0.76], ["O", 0.9063, 0.9425, 0.5233], ["O", 0.094, 0.4592, 0.4907], ["O", 0.9823, 0.0153, 0.6272], ["O", 0.4913, 0.0595, 0.2708], ["O", 0.0081, 0.2493, 0.3045], ["O", 0.8623, 0.3297, 0.8198], ["Ti", 0.7421, 0.7169, 0.381], ["Zn", 0.9498, 0.6212, 0.2309], ["Ti", 0.3298, 0.9813, 0.7909], ["O", 0.7641, 0.2741, 0.5029], ["O", 0.4658, 0.5333, 0.6552], ["O", 0.6714, 0.7243, 0.3168], ["O", 0.0798, 0.7271, 0.4859], ["Ti", 0.2025, 0.2874, 0.3076], ["Ti", 0.0589, 0.8792, 0.515], ["O", 0.1471, 0.956, 0.2931], ["Ti", 0.5321, 0.9124, 0.2753], ["Ti", 0.1871, 0.6608, 0.5145], ["O", 0.5005, 0.2473, 0.3421], ["O", 0.1869, 0.8528, 0.3844], ["Ti", 0.2768, 0.6898, 0.6292], ["Ti", 0.1201, 0.5645, 0.7317], ["O", 0.8287, 0.6599, 0.826], ["Ti", 0.3525, 0.8136, 0.395], ["O", 0.924, 0.7387, 0.374], ["O", 0.6862, 0.1384, 0.7273], ["O", 0.3611, 0.4193, 0.3497], ["O", 0.7808, 0.303, 0.293], ["Ti", 0.5644, 0.8161, 0.4705], ["Zn", 0.3541, 0.5938, 0.3463], ["Ti", 0.7929, 0.4644, 0.8216], ["O", 0.0072, 0.8028, 0.5816], ["O", 0.9026, 0.951, 0.2603], ["O", 0.3884, 0.8717, 0.8287], ["Ti", 0.4397, 0.3221, 0.5204], ["O", 0.7278, 0.7432, 0.6122], ["O", 0.1583, 0.7703, 0.2364], ["O", 0.7615, 0.4657, 0.7502], ["O", 0.6025, 0.8345, 0.2287], ["O", 0.8807, 0.9433, 0.3771], ["O", 0.2251, 0.2648, 0.6825], ["O", 0.0386, 0.602, 0.7886], ["O", 0.9221, 0.4838, 0.4215], ["O", 0.6021, 0.8046, 0.5452], ["O", 0.0878, 0.5603, 0.5852], ["Ti", 0.8659, 0.9865, 0.4515], ["Zn", 0.3537, 0.1224, 0.284], ["Ti", 0.5181, 0.6299, 0.5878], ["O", 0.0622, 0.9816, 0.4461], ["O", 0.4966, 0.6756, 0.8486], ["H", 0.2048, 0.7341, 0.2596], ["H", 0.1575, 0.8464, 0.2598], ["H", 0.0864, 0.9791, 0.2711], ["H", 0.2517, 0.5211, 0.248], ["H", 0.199, 0.4561, 0.9109], ["H", 0.8619, 0.6973, 0.862], ["H", 0.8656, 0.455, 0.9203], ["H", 0.4, 0.1075, 0.8905]]}, "structure_after_r2scan": {"lattice_angstrom": [[10.97, 0.0, 0.0], [-5.485, 9.5, 0.0], [0.0, 0.0, 24.452]], "sites_fractional": [["W", 0.116, 0.6657, 0.0586], ["S", 0.7803, 0.3306, 0.996], ["S", 0.7798, 0.3303, 0.1232], ["W", 0.281, 0.9982, 0.059], ["S", 0.9479, 0.6678, 0.9958], ["S", 0.9493, 0.6643, 0.1228], ["W", 0.1144, 0.165, 0.0596], ["S", 0.7824, 0.8328, 0.9955], ["S", 0.7796, 0.8316, 0.1238], ["W", 0.2821, 0.4981, 0.0573], ["S", 0.948, 0.1652, 0.9952], ["S", 0.9481, 0.166, 0.124], ["W", 0.4488, 0.8317, 0.0582], ["S", 0.1136, 0.4985, 0.9943], ["S", 0.1188, 0.4995, 0.1219], ["W", 0.4481, 0.3319, 0.0583], ["S", 0.1133, 0.9977, 0.9954], ["S", 0.116, 0.9995, 0.1242], ["W", 0.6145, 0.6645, 0.0588], ["S", 0.2801, 0.3291, 0.9943], ["S", 0.2824, 0.3333, 0.1227], ["W", 0.781, 0.9992, 0.0595], ["S", 0.4495, 0.6654, 0.9936], ["S", 0.4464, 0.6635, 0.1222], ["W", 0.6132, 0.1639, 0.0588], ["S", 0.2817, 0.8323, 0.9942], ["S", 0.2835, 0.832, 0.1225], ["W", 0.7806, 0.4984, 0.0593], ["S", 0.4471, 0.1641, 0.9944], ["S", 0.4474, 0.1655, 0.1231], ["W", 0.9481, 0.8328, 0.0603], ["S", 0.6156, 0.4988, 0.9942], ["S", 0.6132, 0.4974, 0.1231], ["W", 0.9485, 0.332, 0.0594], ["S", 0.6156, 0.9987, 0.9944], ["S", 0.6132, 0.9986, 0.123], ["O", 0.2162, 0.4856, 0.2807], ["O", 0.3479, 0.5959, 0.5656], ["Ti", 0.0277, 0.4031, 0.6264], ["Ti", 0.3848, 0.0139, 0.57], ["Zn", 0.2128, 0.4045, 0.5384], ["Ti", 0.9856, 0.4091, 0.2836], ["Ti", 0.5467, 0.8411, 0.8204], ["Ti", 0.0868, 0.9437, 0.3714], ["O", 0.4821, 0.0109, 0.4026], ["O", 0.5268, 0.0405, 0.5197], ["O", 0.0751, 0.2837, 0.5974], ["Ti", 0.4444, 0.1308, 0.6849], ["Ti", 0.4581, 0.2873, 0.8134], ["O", 0.1973, 0.7119, 0.6916], ["Ti", 0.6438, 0.1835, 0.3324], ["O", 0.3949, 0.7815, 0.3179], ["Ti", 0.3763, 0.4957, 0.8271], ["O", 0.3662, 0.7784, 0.4775], ["O", 0.9224, 0.5054, 0.894], ["Ti", 0.9178, 0.3403, 0.4564], ["O", 0.2051, 0.4366, 0.8725], ["O", 0.6388, 0.3552, 0.8311], ["O", 0.833, 0.5611, 0.64], ["O", 0.4433, 0.427, 0.767], ["O", 0.7954, 0.663, 0.2305], ["Zn", 0.8741, 0.063, 0.3169], ["O", 0.9224, 0.8156, 0.7055], ["Zn", 0.0571, 0.4672, 0.8575], ["O", 0.2189, 0.5008, 0.6657], ["Ti", 0.5902, 0.9476, 0.6918], ["O", 0.2918, 0.8189, 0.5757], ["Zn", 0.9676, 0.7388, 0.7676], ["O", 0.2767, 0.5188, 0.7657], ["O", 0.9763, 0.4624, 0.2182], ["O", 0.1531, 0.8789, 0.7846], ["Zn", 0.1651, 0.2135, 0.436], ["O", 0.4188, 0.9654, 0.7179], ["O", 0.5993, 0.3057, 0.6836], ["Ti", 0.0389, 0.6459, 0.3854], ["O", 0.981, 0.1992, 0.4469], ["O", 0.5448, 0.513, 0.5412], ["O", 0.5281, 0.2436, 0.5634], ["Ti", 0.4853, 0.3677, 0.3937], ["O", 0.3797, 0.1549, 0.7533], ["O", 0.773, 0.0862, 0.5659], ["O", 0.4716, 0.7792, 0.6459], ["Ti", 0.1769, 0.1686, 0.6193], ["O", 0.7236, 0.7875, 0.4509], ["O", 0.5743, 0.8318, 0.7485], ["Zn", 0.9164, 0.9907, 0.7057], ["O", 0.389, 0.3556, 0.8645], ["O", 0.3052, 0.0866, 0.6313], ["O", 0.7514, 0.9675, 0.6599], ["O", 0.8241, 0.3197, 0.6184], ["Ti", 0.8071, 0.1408, 0.7883], ["O", 0.2751, 0.2381, 0.2571], ["O", 0.5322, 0.271, 0.4551], ["O", 0.5399, 0.0635, 0.6274], ["O", 0.2815, 0.273, 0.5565], ["O", 0.7002, 0.0035, 0.8405], ["Ti", 0.3469, 0.4469, 0.7034], ["Ti", 0.892, 0.745, 0.6362], ["Ti", 0.6852, 0.1883, 0.5736], ["O", 0.2528, 0.0223, 0.5251], ["O", 0.3838, 0.1019, 0.8497], ["O", 0.6797, 0.0268, 0.319], ["Ti", 0.8022, 0.9468, 0.586], ["Ti", 0.7885, 0.4146, 0.6835], ["O", 0.1975, 0.6336, 0.3969], ["O", 0.0066, 0.5715, 0.3176], ["O", 0.7068, 0.0059, 0.4575], ["O", 0.3542, 0.3409, 0.4534], ["Ti", 0.5951, 0.1416, 0.4524], ["Ti", 0.7419, 0.7865, 0.249], ["O", 0.744, 0.2295, 0.4005], ["O", 0.1748, 0.1544, 0.3608], ["O", 0.4919, 0.7429, 0.4049], ["O", 0.9721, 0.4195, 0.7001], ["O", 0.6433, 0.5344, 0.3984], ["O", 0.9395, 0.1105, 0.7632], ["O", 0.9197, 0.9533, 0.5232], ["O", 0.1037, 0.4654, 0.4918], ["O", 0.9969, 0.0223, 0.6269], ["O", 0.4894, 0.0612, 0.2722], ["O", 0.0149, 0.255, 0.3069], ["O", 0.875, 0.3192, 0.8185], ["Ti", 0.7495, 0.7242, 0.3836], ["Zn", 0.9346, 0.6137, 0.2309], ["Ti", 0.3306, 0.9657, 0.7874], ["O", 0.7743, 0.2797, 0.504], ["O", 0.4808, 0.5317, 0.6539], ["O", 0.6569, 0.7212, 0.3201], ["O", 0.0897, 0.7342, 0.4863], ["Ti", 0.2131, 0.3003, 0.3085], ["Ti", 0.0726, 0.8891, 0.5142], ["O", 0.1511, 0.9628, 0.2922], ["Ti", 0.5315, 0.9165, 0.2751], ["Ti", 0.1938, 0.6626, 0.5148], ["O", 0.5084, 0.2524, 0.3429], ["O", 0.1941, 0.8621, 0.3828], ["Ti", 0.289, 0.6903, 0.6308], ["Ti", 0.1389, 0.5594, 0.7348], ["O", 0.8579, 0.6581, 0.8341], ["Ti", 0.3562, 0.805, 0.3968], ["O", 0.93, 0.7465, 0.3751], ["O", 0.6951, 0.1233, 0.7307], ["O", 0.3806, 0.43, 0.3479], ["O", 0.7861, 0.3061, 0.2943], ["Ti", 0.573, 0.8276, 0.4735], ["Zn", 0.4411, 0.6271, 0.3368], ["Ti", 0.8254, 0.4656, 0.8193], ["O", 0.0234, 0.8141, 0.5812], ["O", 0.8939, 0.9458, 0.262], ["O", 0.3941, 0.86, 0.8253], ["Ti", 0.4564, 0.3284, 0.5208], ["O", 0.7393, 0.7488, 0.6098], ["O", 0.1421, 0.7643, 0.2353], ["O", 0.8208, 0.5149, 0.7479], ["O", 0.5963, 0.8317, 0.2289], ["O", 0.888, 0.9513, 0.3773], ["O", 0.2359, 0.2644, 0.6825], ["O", 0.0642, 0.584, 0.796], ["O", 0.9233, 0.4912, 0.4253], ["O", 0.6131, 0.8133, 0.5461], ["O", 0.1, 0.5655, 0.5868], ["Ti", 0.8767, 0.9956, 0.4517], ["Zn", 0.3586, 0.1308, 0.2851], ["Ti", 0.5303, 0.6348, 0.5881], ["O", 0.0731, 0.9915, 0.4459], ["O", 0.5054, 0.6658, 0.8492], ["H", 0.1844, 0.7222, 0.2575], ["H", 0.1502, 0.8444, 0.2587], ["H", 0.093, 0.9899, 0.2706], ["H", 0.2523, 0.518, 0.2443], ["H", 0.19, 0.3621, 0.8976], ["H", 0.9078, 0.695, 0.868], ["H", 0.8646, 0.4286, 0.9187], ["H", 0.4045, 0.087, 0.8865]]}, "definitions": "The barrier for holes is the channel's valence edge less the insulator's, and that for electrons is the insulator's conduction edge less the channel's. By our own rule, the glass's valence edge passes over one filled level for every 20 anions, which in oxides usually puts it 0.2 to 0.7 eV under the highest, and with nitrogen can put it further. Its conduction edge passes over up to as many empty levels that are spread over fewer than ten atoms.", "run_times": ["r²SCAN and HSE06 on the channel in our DFT code, 2 runs (3 to 12 atoms): 22 to 28 s each on 16 vCPUs (AMD EPYC, Intel Xeon).", "melt, quench and vibrations of the glass with PET-MAD, 6 runs (112 atoms): 2,624 to 3,456 s each on 4 vCPUs (AMD EPYC).", "r²SCAN relaxation of the glass in our DFT code, 6 runs (112 atoms): 181 to 658 s each on 16 vCPUs (AMD EPYC, Intel Xeon).", "levels of the glass in our DFT code, once with HSE06 and twice with dielectric-dependent PBE0, 6 runs (112 atoms): 344 to 886 s each on 16 vCPUs (AMD EPYC, Intel Xeon).", "melt and quench of the film with PET-MAD, 16 runs (138 atoms): 922 to 3,727 s each on 4 vCPUs (AMD EPYC, Intel Xeon).", "relaxation of the sheet on the film with PET-MAD and D3, 16 runs (174 atoms): 472 to 1,337 s each on 4 vCPUs (AMD EPYC).", "r²SCAN+rVV10 relaxation of the stack in our DFT code, 15 runs (174 atoms): 68 to 162 s each on 16 vCPUs (AMD EPYC, Intel Xeon).", "r²SCAN+rVV10 relaxation of the stack in our DFT code, with no result as it stopped with an error, 2 runs: 133 to 184 s each on 16 vCPUs (AMD EPYC)."]}